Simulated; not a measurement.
{"formula": "Rb2NaLuI6", "space_group": "Fm-3m", "property": "refractive index and optical absorption", "method": {"name": "r²SCAN+rVV10 by independent particles, moved to HSE06's gap, without excitons, local fields, phonons or spin–orbit coupling", "program": "dft", "known_error": "In our tests on 54 crystals with direct gaps over 1.2 eV, it missed the refractive index measured below the gap by 3% on average, while Abbe numbers were about a quarter too high, and absorption near the edge was often only half the measured."}, "notes": ["If p, d or f levels of I form a band edge, spin–orbit coupling mixes them, which can brighten a weak or forbidden transition, though not one that parity forbids.", "The onsets rest on HSE06's gap, which is too narrow in such halides, and leave out excitons, which lower a real edge and so take back part of that error. In our tests on five, that gap lay from 1.5 eV under the measured edge of absorption to 0.3 above it.", "The remaining notes are on the crystal's structure and ground state.", "The gap of a halide in r²SCAN+rVV10 is typically 25 to 35% too narrow, by our tests.", "With spin–orbit coupling a gap in r²SCAN+rVV10 is usually too narrow, so it needn't be nearer the real one than the gap without."], "caution": "Some of these results are doubtful; see the notes after them.", "structure": {"cell": {"a": 11.966}, "sites": [["Rb", "8c", 0.25, 0.25, 0.25], ["Na", "4a", 0, 0, 0], ["Lu", "4b", 0.5, 0.5, 0.5], ["I", "24e", 0.2545, 0, 0]], "relaxed_in": "r²SCAN+rVV10", "starting_structure": "a calculated one from the Alexandria database"}, "values": {"refractive_index_at_long_wavelengths": 1.88, "electronic_permittivity": 3.53, "refractive_index_at_589_nm": 1.94, "abbe_number": 21, "onset_of_direct_absorption_at_1_per_μm_eV": 4.59, "onset_above_band_gap_eV": 0.18, "onset_of_direct_absorption_at_10_per_μm_eV": 4.8, "direct_absorption_at_589_nm_per_μm": 0, "efficiency_of_an_ideal_solar_cell_0.5_μm_thick_by_direct_absorption_percent": 0.0}, "ground_state": {"method": "r²SCAN+rVV10", "program": "dft", "energy_above_hull_meV_per_atom": 41, "magnetic_order": "none"}, "notes_on_the_results": {"notes": ["Every transition is moved up by 0.63 eV, which makes the least direct gap 4.41 eV, as in HSE06. That is also its band gap.", "The transition across r²SCAN+rVV10's least direct gap, at Γ, is forbidden or nearly so: its Kane energy 2|p|²/m is under 0.01 eV. The first transition at that point whose mean Kane energy is 1 eV or more lies 0.32 eV higher.", "Up to 11 eV, the mean ε₂, smoothed by 0.1 eV, has peaks of 5.3 at 5.1 eV, 8.2 at 7.7 eV and 3.5 at 10.1 eV.", "Spin–orbit coupling, which is left out, narrows the least direct gap by 0.26 eV, and may move the onsets by as much."]}, "run_times": {"this_property": ["HSE06 single point with band energies (10 atoms, 16 k-points, bands at 2 k-points): 21 s on 16 vCPUs (Intel Xeon).", "r²SCAN+rVV10 single point with independent-particle optics (10 atoms, 4×4×4 k-mesh, 153 bands, k·p interpolation between the k-points): 68 s on 4 vCPUs (Intel Xeon).", "r²SCAN+rVV10 single point with independent-particle optics (10 atoms, 4×4×4 k-mesh, 1 k-point for the optics, 38 empty bands): 46 s on 4 vCPUs (Intel Xeon).", "Together these used 13 vCPU-minutes."]}}